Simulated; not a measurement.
{"formula": "HoCo6Ge6", "space_group": "P6/mmm", "property": "magnetic moments under pressure", "method": {"name": "r²SCAN, from cells of slightly less and more volume with the shape and atoms relaxed, at 0 K", "program": "our DFT code", "known_error": "In our tests of r²SCAN on three strongly magnetic metals, the net moment's fall with pressure was within 12% of the measured one in two of them, but three times too small in YFe₂, and in 29 crystals whose d ln m/d ln V was 1 or more, another meta-GGA found no magnetic order in half, and typically differed by a factor of two in the rest; none of those tests used our PAW files with 4f in the core."}, "notes": ["The remaining notes are on the crystal's structure and ground state.", "Ho is calculated as trivalent, with its 4f electrons held in the core, so their moment and levels are left out. Its PAW file is pslibrary's, regenerated with an added f projector that was set by agreement with VASP.", "r²SCAN puts the magnetic metals Cr, Fe and Co too low in energy beside many of their compounds, so one that has been made can seem unstable, most of all where that element is among its competing phases.", "r²SCAN can give a metal moments that are too large, or that the real one lacks, and can choose the wrong order."], "caution": "Some of these results are doubtful; see the notes after them.", "values": {"log_moment_slope_with_log_volume": 8.53, "hydrostatic_bulk_modulus_GPa": 145}, "structure": {"cell": {"a": 5.061, "c": 7.773}, "sites": [["Ho", "1a", 0, 0, 0], ["Co", "6i", 0.5, 0, 0.2509], ["Ge", "2c", "1/3", "2/3", 0], ["Ge", "2d", "1/3", "2/3", 0.5], ["Ge", "2e", 0, 0, 0.3451]], "relaxed_in": "r²SCAN", "starting_structure": "a calculated one from the Materials Project"}, "ground_state": {"method": "r²SCAN", "program": "our DFT code", "energy_above_hull_meV_per_atom": 73, "magnetic_order_without_4f_moments": "antiferromagnetic"}, "notes_on_the_results": {"notes": ["With 2% less and more volume (steps of 0.02 in ln V), and the shape and atoms relaxed, in the same magnetic order, the pressure changes by +3.03 and −2.76 GPa, which is a bulk modulus of 145 GPa. Each 1% of volume changes a by 0.38% and c by 0.24%.", "The integral of the spin density's size, which is 0.35 μB per atom, changes by −18.81% when squeezed and by +15.33% when stretched, so d ln m/d ln V is 8.53.", "Its elastic constants didn't settle whether the structure is mechanically stable, and these results are for it with its symmetry kept."]}, "run_times": {"this_property": ["Our DFT code, r²SCAN relaxation in a fixed cell, 6 runs (13 atoms, 600 k-points, spin-polarised): from 63 s (2 steps) to 1.7 min (4 steps) on 16 vCPUs (AMD EPYC), summing to 9.0 min."]}}